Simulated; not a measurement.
{"step": "CH3NCH* → CH3* + HCN*", "face": "Ti₅Si₃(0001)", "about": "Part of a network of reactions for the thermal atomic layer deposition of Ti5Si3 on itself. The slab was cut from the crystal at rev-vdW-DF2's lattice (a = 7.444, c = 5.105 Å), and is 7.7 Å thick, with its lowest 53% of atoms held and Si and Ti outermost. In rev-vdW-DF2 it had the lowest surface energy of 13 endings of 3 low-index faces that aren't polar, each in its smallest cell, at chemical potentials midway between those of the film's equilibria with its two neighbouring solids. It's a magnet in rev-vdW-DF2, with up to 0.3 μB on an atom, and the learned potentials that proposed its structures take no spin. In rev-vdW-DF2's tests of this slab with Cl, CO and an adatom, a finer k-mesh than the energies' moved an energy of adsorption by up to 0.005 eV (0.2%), and more held layers by 0.08 eV (3.8%), where the percentages are of those energies' mean size. The moments lie in the slab's held underside, and the calculated crystal has none. They vary by a few μB a cell with the method and the k-mesh, at little cost in energy. r²SCAN+rVV10 would make the clean slab a stronger magnet, and 10 meV an atom lower than without spin, but that state isn't used.", "method": "Plane-wave PAW DFT in our DFT code. rev-vdW-DF2 made the structures and vibrations, from starts that learned potentials proposed, and r²SCAN+rVV10, optB88-vdW and RPBE are single points on those structures. optB88-vdW is close kin to rev-vdW-DF2, so their agreement shows little, and RPBE has no dispersion, so it binds large fragments too weakly. A star marks what is adsorbed. Each fragment is alone in its cell on a clean face, where a film that grows is crowded and rough. Energies are electronic, with no zero-point energy unless they say so. The slab is Ti54Si36, with its lowest 48 atoms held, in a cell of 1.44 nm² by 22.5 Å, with a dipole correction. Its k-mesh is 2×2 shifted for structures and 3×3 shifted for energies, which are extrapolated from a Gaussian smearing of 0.2 eV. Each energy had a search for lower electronic states. rev-vdW-DF2's also tested for a magnet, and the other methods have spin only where it found one. Wavenumbers are with the slab held still, so by the reduced mass the stretch of a bond to one of its atoms is too low, by up to about half where that atom is much the lighter. Reactants and products are each at their lowest found, and apart, from runs that aren't among those timed here. Atoms count as bonded within 1.22 times the sum of their covalent radii plus 0.1 Å, and hollows of different stacking aren't told apart.", "search": "The learned potential PET-MAD began 18 scans and 40 guesses with the bonds half made, and refined the lowest, which it also tried at 24 other places. Another learned potential climbed from 32 copies of the lowest tops. DFT tried 1 of the lowest paths, and a lower one may exist. Moves between sites and conformers are taken to be faster than the step. One calculator jumped between all these structures, which is the likely cause of any warning on its trajectory's energy.", "known_errors": ["Against 15 barriers of small molecules on Ru, Rh, Ir and NiAl, derived from measurements (three are those of functionals that match molecular beams, one of them RPBE), the mean absolute error was 0.41 eV (46% of the mean size) in rev-vdW-DF2, 0.50 (55%) in r²SCAN+rVV10, 0.35 (39%) in optB88-vdW and 0.16 (18%) in RPBE. On average rev-vdW-DF2 put the 7 from the gas 0.56 eV (77%) too low, the 5 splittings on the surface 0.29 eV (31%) too low and the 3 recombinations 0.28 eV (22%) too high. In rev-vdW-DF2, 29 differences between them of over 0.2 eV (0.87 on average) were 58% off, and 86% had the right sign. So rev-vdW-DF2 missed our pass mark (0.2 eV and 25%, with differences under 50% off and 85% right in sign). RPBE met it. Trends between faces are barely tested. No measured case had a halogen, a precursor or a large ligand, or was on Mo or a silicide.", "A random 162 steps were searched again on PET-MAD alone, about three times as hard and from another seed. In rev-vdW-DF2 its top was over 0.1 eV lower (about 14% of a typical barrier) in 24, and that much higher in 11. Only 10 of the lower ones were converged saddles that lead to the products, and those were at most 0.5 eV lower.", "As a test of the program alone, VASP made r²SCAN+rVV10 single points on the same structures for 1099 steps of smaller fragments without spin. Its barriers differed from our DFT code's by a mean 0.004 eV (0.6% of their mean size), and by at most 0.03."], "outcome": "The top is a saddle that was converged on DFT's forces, with a negative curvature along its mode. DFT relaxations from its two sides gave the structures before and after it. Those could stop at 0.05 eV/Å, so either may be a shelf and no true minimum.", "top_above_the_reactants_eV": {"rev-vdW-DF2": 1.11, "r²SCAN+rVV10": 1.22, "optB88-vdW": 1.08, "RPBE": 1.1, "range": "0.14 eV, 12% of their mean size (0.14 eV without RPBE)"}, "reaction_energy_eV": {"rev-vdW-DF2": -1.77, "r²SCAN+rVV10": -1.9, "optB88-vdW": -1.74, "RPBE": -1.63, "range": "0.27 eV, 15% of their mean size (0.16 eV without RPBE)", "signs": "agree"}, "rates": {"about": "By transition-state theory, at kT/h over the highest in free energy of the top and the two sides, with no tunnelling, diffusion or count of equivalent paths. Where two fragments meet, a constant is per site, and is to be multiplied by both coverages. The adsorbate's atoms vibrate harmonically on a rigid slab, with imaginary modes and those under 50 cm⁻¹ raised to that, which understates the entropy of what is loosely bound.", "°C": [200, 300, 400], "forward": {"rev-vdW-DF2_zero_point_change_to_the_top_eV": -0.14, "rev-vdW-DF2_prefactor_over_the_top_at_300_°C_per_s": "4.9e+13", "log10_rate_constant_per_s": {"rev-vdW-DF2": [3.2, 5.1, 6.5], "r²SCAN+rVV10": [2.0, 4.1, 5.6], "optB88-vdW": [3.5, 5.4, 6.7], "RPBE": [3.2, 5.2, 6.5], "range": [1.5, 1.3, 1.1], "range_without_RPBE": [1.5, 1.3, 1.1]}}, "backward": {"rev-vdW-DF2_zero_point_change_to_the_top_eV": -0.02, "rev-vdW-DF2_prefactor_over_the_top_at_300_°C_per_s": "1.0e+14", "log10_rate_constant_per_s": {"rev-vdW-DF2": [-16.5, -11.1, -7.3], "r²SCAN+rVV10": [-19.1, -13.3, -9.1], "optB88-vdW": [-15.9, -10.6, -6.8], "RPBE": [-14.9, -9.8, -6.2], "range": [4.2, 3.5, 2.9], "range_without_RPBE": [3.2, 2.7, 2.3]}}}, "in_rev-vdW-DF2": {"apart": {"CH3NCH*": "C to 1 Si and 2 Ti; N to 3 Ti; C to 1 Ti", "CH3*": "C to 3 Ti", "HCN*": "C to 1 Si and 2 Ti; N to 3 Ti"}, "along_the_path": {"before": {"eV_against_the_top_on_the_structures_mesh": -1.11, "parting_N3–C4_Å": 1.48, "bonded": "C to 1 Si and 2 Ti; N to 3 Ti; C to 1 Ti"}, "top": {"eV_against_the_top_on_the_structures_mesh": 0.0, "parting_N3–C4_Å": 2.07, "bonded": "C to 1 Si and 2 Ti; N to 3 Ti; C to 1 Ti"}, "after": {"eV_against_the_top_on_the_structures_mesh": -1.27, "parting_N3–C4_Å": 2.93, "bonded": "C to 1 Si and 2 Ti; N to 3 Ti; C to 1 Ti"}}, "at_the_top": {"bonds_to_the_slab_Å": {"C1–Si(s)": [1.98], "C1–Ti(s)": [2.24, 2.24], "N3–Ti(s)": [1.94, 2.1, 2.1], "C4–Ti(s)": [2.47]}, "own_bonds_Å": {"C1–H2": 1.1, "C1–N3": 1.37, "C4–H5": 1.1, "C4–H6": 1.09, "C4–H7": 1.09}, "bader_charge_e": -1.73, "bader_charges_e": {"C1": -0.48, "H2": 0.06, "N3": -1.29, "C4": -0.14, "H5": 0.03, "H6": 0.04, "H7": 0.04}, "work_function_eV": {"clean": 4.54, "with_it": 4.24}, "d_band_centre_of_the_bonded_atoms_when_clean_eV": 0.95, "moment_of_the_cell_μB": {"clean": 2.07, "with_it": 1.59}, "largest_move_of_a_slab_atom_Å": 0.27, "wavenumbers_cm-1": "486i 86 102 221 261 323 400 431 520 629 662 699 1033 1101 1183 1343 1378 2917 2975 3076 3147", "structure_Å": "C1 0.00 0.00 1.27; H2 -0.19 -0.11 2.35; N3 1.13 0.65 0.85; C4 2.36 1.36 2.35; H5 3.31 1.89 2.17; H6 2.50 0.39 2.82; H7 1.60 2.00 2.81; Ti(s) 1.22 -1.17 -0.19; Ti(s) -0.40 1.64 -0.19; Si(s) -1.31 -0.75 -0.01; Ti(s) 2.59 1.50 -0.10"}}, "doubts": ["Some of these results are doubtful; see the notes after them."], "notes_on_the_results": {"doubts": ["CH3NCH* has no spin in r²SCAN+rVV10, which would make the slab a stronger magnet. Its energy includes rev-vdW-DF2's change with spin less the clean slab's, of -0.01 eV.", "CH3NCH* had the program's warning on its electronic state: unconfirmed state.", "CH3* has no spin in r²SCAN+rVV10, which would make the slab a stronger magnet. Its energy includes rev-vdW-DF2's change with spin less the clean slab's, of -0.03 eV.", "CH3* had the program's warning on its electronic state: unconfirmed state.", "HCN* has no spin in r²SCAN+rVV10, which would make the slab a stronger magnet. Its energy includes rev-vdW-DF2's change with spin less the clean slab's, of -0.01 eV.", "HCN* had the program's warning on its electronic state: unconfirmed state.", "The top has no spin in r²SCAN+rVV10, which would make the slab a stronger magnet. Its energy includes rev-vdW-DF2's change with spin less the clean slab's, of 0.00 eV.", "The top had the program's warning on its electronic state: unconfirmed state."]}, "run_times": ["a search for a fragment's poses with the learned potential PET-MAD (97 atoms): 847 s on 16 vCPUs (AMD EPYC).", "a search for a step's saddles with the learned potential PET-MAD (97 atoms): 1,569 s on 16 vCPUs (Intel Xeon).", "rev-vdW-DF2 search for a saddle and its ends in our DFT code, with the learned potential PET-MAD choosing the steps (97 atoms): 2,032 s on 16 vCPUs (AMD EPYC).", "rev-vdW-DF2 relaxation of a slab in our DFT code (90 atoms): 360 s on 16 vCPUs (AMD EPYC).", "rev-vdW-DF2 single point on a slab in our DFT code, with a search for lower electronic states, 5 runs (90 to 97 atoms): 161 to 2,087 s each on 16 vCPUs (AMD EPYC, Intel Xeon).", "r²SCAN+rVV10 single point on a slab in our DFT code, with a search for lower electronic states, 2 runs (90 to 97 atoms): 187 to 385 s each on 16 vCPUs (AMD EPYC).", "optB88-vdW single point on a slab in our DFT code, with a search for lower electronic states, 2 runs (90 to 97 atoms): 1,603 to 1,900 s each on 16 vCPUs (Intel Xeon).", "RPBE single point on a slab in our DFT code, with a search for lower electronic states, 2 runs (90 to 97 atoms): 799 to 1,342 s each on 16 vCPUs (AMD EPYC).", "searches for saddles and their ends with a learned potential, and not DFT (97 atoms): 44 s on one shared H100.", "rev-vdW-DF2 force constants of an adsorbate by finite differences in our DFT code, 2 runs (97 atoms): 778 to 1,174 s each on 16 vCPUs (AMD EPYC)."]}